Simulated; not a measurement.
{"formula": "La5Si2Te", "space_group": "I4/mcm", "property": "a calculation that gave no result", "of": {"calculation": "magnetocrystalline anisotropy", "settings": {"functional": "r2SCAN", "self-consistent": false}}, "method": {"name": "magnetocrystalline anisotropy, for the crystal as relaxed in r²SCAN", "program": "dft"}, "notes": ["The remaining notes are on the crystal's structure and ground state.", "r²SCAN can give a metal moments that are too large, or that the real one lacks, and can choose the wrong order."], "caution": "The crystal's structure or ground state is in some doubt; see the notes after the results.", "structure": {"cell": {"a": 8.098, "c": 14.737}, "sites": [["La", "4c", 0, 0, 0], ["La", "16l", 0.1698, 0.6698, 0.1373], ["Si", "8h", 0.3817, 0.8817, 0], ["Te", "4a", 0, 0, 0.25]], "relaxed_in": "r²SCAN", "starting_structure": "a calculated one from the Alexandria database"}, "ground_state": {"method": "r²SCAN", "program": "dft", "energy_above_hull_meV_per_atom": 42, "magnetic_order": "ferromagnetic"}, "notes_on_the_results": {"notes": ["The anisotropy is not settled, since the spins' response to spin–orbit coupling could not be solved.", "The remaining notes are on the crystal's structure and ground state.", "Started from a learned potential's guess instead, DFT relaxes the crystal into another form, with space group I4/mcm and 30.65 Å³ per atom, which is 8 meV per atom lower, and which the energy above the hull doesn't count."]}, "run_times": {"this_calculation": ["r²SCAN single point with force-theorem magnetic anisotropy, stopped by an error (16 atoms, 75 k-points, spin-polarised): 49 s on 16 vCPUs (AMD EPYC)."]}}